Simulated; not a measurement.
{"material": "amorphous SiO₂/largely crystalline HfO₂ with an oxide layer of 75% W and 25% Ge", "family": "dipole layers between amorphous silica and largely crystalline hafnia", "design": {"dopant": "W", "codopant": "Ge", "share": 25}, "added_cations_1e14_per_cm2": {"Ge": 1.81, "W": 5.44}, "method": "Learned potentials made this structure. NEP89 quenched the two films, and PET-MAD relaxed them, and then, with every mass set to 25 u, melted the middle of the stack at 5000 K, held it at 3200 K for 4.5 ps, cooled it to 1400 K in 9 ps and then to 100 K, and relaxed it. r²SCAN at 500 eV (PAW, Γ point, dipole correction) then relaxed it for up to 12 steps, towards 0.12 eV/Å. Atoms tagged 0 stayed where the potentials put them, and those tagged 2 moved as one body. The undoped stacks' and crystalline oxides' values were calculated beforehand in the DFT code, with the same PAW files. A threshold shift is the vacuum step of a blank, which is the same stack with a layer of HfO₂, less this stack's.", "check_against_measurements": "This method missed its check: for six elements, differences between mean shifts were 0.32 V off, where 0.25 was allowed and predicting no change gives 0.44. That supports a large change's direction, and not its size. The other quantities are unchecked. No measured shift was compared for Ge. No measured shift was compared for W.", "limits": "There is no silicon channel, gate metal or fixed charge, and the layer was put at the interface by hand. The potentials have no explicit long-range electrostatics. PET-MAD's energies favour large dipoles more than r²SCAN's do, so it probably exaggerates differences between layers. The slab's free faces can set its gap. The melt's height is fixed by an assumed volume for each oxide, which the added thickness mostly repeats.", "note": "This is one small glass. Its step scatters from glass to glass by 0.6 to 1.2 V, depending on the layer, so only the mean of many is a prediction. A state's shares are as the DFT code divides it among the atoms, and another division would give other shares.", "zero_of_the_shifts": "The blank only adds HfO₂ to HfO₂, which should shift nothing, yet its vacuum step lies 0.26 ± 0.05 V from that of the stack with no layer, for an unknown cause. So the zero of these shifts is unsure by about that much, and those from the blank were mostly more negative than the measured ones.", "threshold_shift_of_all_cells_V": {"mean": -0.291, "standard_error": 0.09, "cells": 120, "mean_from_the_stack_with_no_layer": -0.028}, "r2SCAN": {"vacuum_step_hafnia_less_silica_eV": 0.631, "slab_gap_eV": 2.723, "highest_filled_state_shares": {"O": 0.94, "Si": 0.06, "Hf": 0.0, "Ge": 0.0, "W": 0.0}, "lowest_empty_state_shares": {"O": 0.38, "Si": 0.0, "Hf": 0.06, "Ge": 0.0, "W": 0.55}, "threshold_shift_V": -2.156, "largest_force_left_eV_per_angstrom": 0.054, "dopants": {"Ge": {"effective_coordination_number": 4.67, "oxygen_bond_angstrom": 1.808, "share_of_its_oxygens_on_Si": 0.11, "share_of_its_oxygens_on_Hf": 0.78}, "W": {"effective_coordination_number": 4.37, "oxygen_bond_angstrom": 1.823, "share_of_its_oxygens_on_Si": 0.11, "share_of_its_oxygens_on_Hf": 0.74}}, "Si_O_Si_bridges": 45, "oxygens_on_one_Si": 5, "O_O_bonds": 0}, "structure_from_the_learned_potentials": {"cell_angstrom": [10.5, 10.5, 30.0], "elements": "O Si Si O O O Si O O O O Si O Si Si O Si Si O O O Si Si O O O O O O O O O Si O O O Si Si O O O Si O O O O Si O Si O Si O O O O Si O O Si Si O O Si Si O O Si O Si O O O Hf O O Hf O O Hf O O O Hf Hf Hf O O Hf O O Hf O O Hf O O O Hf O O O O O O Hf Hf O O O O O O O O O O O Hf Hf O O O O O O Hf Hf O O Hf O O Hf Hf Hf O O O O Hf O Hf Hf Hf Ge O O O O O O W O O O O W O O W O Ge O O O O O W W O W O O O", "tags": "110111100111101011111011101101111001010000000011000001100111110010010000122122112221122122111222111111122111211212221221112122122211222221111221111111111111111111111111111111", "positions_angstrom": [[1.413, 2.249, 9.304], [1.688, 7.922, 9.12], [0.545, 3.571, 8.647], [0.366, 2.212, 11.84], [10.359, 4.37, 9.769], [8.964, 0.959, 19.769], [4.645, 2.011, 11.472], [4.433, 6.752, 5.06], [5.133, 9.379, 5.556], [8.653, 8.56, 11.218], [4.858, 5.506, 9.295], [9.513, 7.323, 10.634], [8.312, 3.116, 11.812], [8.955, 9.348, 6.696], [5.066, 9.888, 12.973], [5.259, 4.156, 5.116], [0.571, 7.028, 13.024], [7.711, 9.825, 11.432], [1.613, 8.098, 12.36], [5.215, 1.521, 10.014], [1.126, 5.707, 13.821], [8.358, 6.497, 7.95], [2.44, 9.215, 11.49], [5.576, 3.293, 11.848], [3.084, 2.391, 11.353], [4.256, 7.725, 7.497], [8.64, 6.566, 9.528], [10.027, 6.488, 11.916], [6.817, 6.023, 7.874], [4.911, 0.989, 12.704], [3.843, 5.327, 12.677], [6.538, 9.441, 12.474], [6.232, 0.741, 9.034], [9.848, 2.943, 7.672], [9.446, 10.3, 7.91], [3.918, 9.216, 12.094], [4.066, 5.213, 5.494], [1.638, 1.774, 10.881], [5.896, 3.523, 7.526], [5.955, 1.586, 5.601], [10.474, 4.151, 5.383], [6.244, 3.152, 5.98], [1.408, 8.662, 7.733], [2.59, 8.597, 5.493], [10.284, 9.016, 5.771], [8.441, 7.936, 7.27], [7.017, 3.973, 11.417], [9.463, 1.506, 9.895], [6.064, 0.06, 6.214], [7.864, 3.404, 5.794], [1.165, 8.214, 6.2], [2.559, 4.74, 5.046], [1.379, 4.453, 7.549], [7.466, 1.586, 8.277], [1.752, 0.179, 11.3], [1.242, 4.994, 5.998], [0.971, 6.608, 6.029], [2.419, 6.493, 8.957], [9.324, 1.906, 11.469], [9.035, 1.303, 8.413], [7.022, 10.175, 9.97], [7.018, 4.163, 9.818], [9.262, 3.897, 6.458], [3.867, 6.323, 8.287], [2.729, 8.778, 9.972], [5.434, 0.229, 7.714], [4.122, 8.143, 5.899], [0.287, 7.909, 9.869], [6.134, 4.733, 8.587], [9.126, 5.378, 7.1], [7.634, 10.082, 6.057], [3.843, 5.244, 7.093], [4.306, 2.496, 16.327], [5.553, 7.772, 23.137], [5.551, 10.495, 22.944], [0.02, 2.294, 19.669], [9.052, 7.771, 23.136], [7.304, 5.285, 24.898], [9.288, 1.695, 16.318], [3.698, 9.155, 20.626], [9.055, 10.495, 22.944], [0.302, 2.844, 24.948], [9.052, 3.992, 24.525], [9.007, 5.635, 20.594], [7.67, 7.408, 17.956], [3.801, 5.286, 24.899], [9.05, 2.521, 23.136], [3.86, 7.968, 18.713], [3.801, 8.094, 24.95], [7.302, 2.844, 24.954], [8.786, 9.421, 20.31], [0.28, 9.178, 20.721], [6.478, 8.645, 16.539], [9.054, 9.241, 24.527], [0.303, 8.094, 24.95], [0.303, 0.036, 24.901], [3.907, 4.278, 20.686], [2.176, 5.58, 20.724], [7.275, 6.002, 16.375], [5.165, 9.64, 18.68], [7.286, 6.247, 21.338], [2.502, 6.58, 19.106], [7.018, 9.247, 21.126], [0.301, 5.286, 24.899], [2.053, 3.991, 24.525], [5.426, 10.287, 20.67], [3.863, 6.636, 21.354], [5.21, 0.819, 16.514], [7.302, 0.034, 24.901], [5.657, 6.822, 19.045], [6.459, 3.837, 20.019], [9.054, 5.245, 22.941], [10.216, 10.298, 17.243], [2.053, 10.494, 22.944], [5.553, 5.246, 22.942], [5.553, 2.521, 23.138], [2.263, 9.36, 18.333], [5.553, 3.992, 24.525], [7.302, 6.657, 23.425], [1.874, 1.039, 19.234], [0.669, 1.371, 21.309], [0.307, 6.218, 21.233], [2.053, 2.52, 23.136], [7.006, 1.483, 21.349], [3.802, 2.845, 24.951], [3.802, 1.405, 23.427], [5.48, 5.615, 20.71], [7.303, 8.093, 24.952], [2.051, 5.245, 22.942], [2.052, 9.241, 24.526], [0.157, 2.835, 14.893], [3.875, 1.232, 21.193], [0.301, 6.656, 23.424], [5.553, 9.242, 24.527], [0.301, 1.406, 23.426], [2.052, 7.772, 23.134], [3.802, 0.035, 24.902], [8.895, 7.483, 19.622], [2.572, 1.099, 16.308], [3.18, 2.645, 19.93], [0.298, 5.063, 16.52], [7.301, 1.406, 23.427], [3.802, 6.657, 23.424], [1.9, 10.152, 20.883], [5.097, 8.126, 15.586], [3.798, 2.767, 18.16], [8.376, 2.814, 18.089], [2.69, 3.831, 15.633], [4.799, 9.436, 14.483], [5.375, 6.69, 14.526], [8.577, 0.568, 12.034], [7.469, 2.361, 19.842], [3.888, 7.71, 16.717], [10.253, 7.92, 14.122], [1.452, 3.762, 19.977], [9.074, 3.541, 20.446], [1.054, 4.347, 15.161], [5.906, 3.729, 17.122], [9.222, 7.957, 16.655], [5.288, 5.154, 13.546], [6.298, 1.229, 18.997], [6.407, 10.362, 17.499], [1.42, 9.257, 15.891], [5.139, 3.74, 14.616], [9.561, 0.079, 14.861], [7.729, 9.388, 18.519], [8.236, 5.373, 18.564], [7.544, 4.35, 17.047], [1.525, 0.259, 17.451], [8.309, 3.49, 15.673], [10.17, 9.053, 15.581], [6.832, 5.263, 12.416], [7.71, 0.69, 16.625], [0.396, 2.016, 17.634]]}, "structure_after_r2SCAN": {"cell_angstrom": [10.5, 10.5, 30.0], "elements": "O Si Si O O O Si O O O O Si O Si Si O Si Si O O O Si Si O O O O O O O O O Si O O O Si Si O O O Si O O O O Si O Si O Si O O O O Si O O Si Si O O Si Si O O Si O Si O O O Hf O O Hf O O Hf O O O Hf Hf Hf O O Hf O O Hf O O Hf O O O Hf O O O O O O Hf Hf O O O O O O O O O O O Hf Hf O O O O O O Hf Hf O O Hf O O Hf Hf Hf O O O O Hf O Hf Hf Hf Ge O O O O O O W O O O O W O O W O Ge O O O O O W W O W O O O", "tags": "110111100111101011111011101101111001010000000011000001100111110010010000122122112221122122111222111111122111211212221221112122122211222221111221111111111111111111111111111111", "positions_angstrom": [[1.463, 2.298, 9.243], [1.745, 7.992, 9.142], [0.545, 3.571, 8.647], [0.447, 2.31, 11.785], [10.352, 4.345, 9.779], [9.363, 1.866, 19.736], [4.696, 2.313, 11.325], [4.433, 6.752, 5.06], [5.133, 9.379, 5.556], [8.615, 8.756, 11.021], [4.857, 5.497, 9.289], [9.526, 7.49, 10.622], [8.381, 3.259, 11.791], [8.955, 9.348, 6.696], [5.164, 10.184, 12.92], [5.259, 4.156, 5.116], [0.62, 7.517, 13.044], [7.745, 10.026, 11.422], [1.722, 8.388, 12.25], [5.185, 1.819, 9.829], [1.277, 6.273, 13.856], [8.358, 6.497, 7.95], [2.634, 9.415, 11.408], [5.647, 3.545, 11.744], [3.132, 2.716, 11.258], [4.256, 7.725, 7.497], [8.723, 6.623, 9.521], [10.02, 6.866, 12.034], [6.817, 6.023, 7.874], [4.986, 1.225, 12.469], [4.184, 5.98, 12.702], [6.643, 9.646, 12.531], [6.203, 0.896, 8.989], [9.848, 2.943, 7.672], [9.446, 10.3, 7.91], [4.094, 9.36, 12.054], [4.066, 5.213, 5.494], [1.743, 1.957, 10.84], [5.896, 3.523, 7.526], [5.955, 1.586, 5.601], [10.474, 4.151, 5.383], [6.244, 3.152, 5.98], [1.408, 8.662, 7.733], [2.59, 8.597, 5.493], [10.284, 9.016, 5.771], [8.441, 7.936, 7.27], [7.11, 4.152, 11.373], [9.478, 1.563, 9.864], [6.064, 0.06, 6.214], [7.864, 3.404, 5.794], [1.165, 8.214, 6.2], [2.559, 4.74, 5.046], [1.379, 4.453, 7.549], [7.487, 1.622, 8.192], [2.012, 0.393, 11.209], [1.242, 4.994, 5.998], [0.971, 6.608, 6.029], [2.44, 6.54, 8.986], [9.396, 2.053, 11.427], [9.04, 1.316, 8.398], [6.947, 10.427, 10.037], [7.117, 4.223, 9.756], [9.262, 3.897, 6.458], [3.867, 6.323, 8.287], [2.83, 8.888, 9.9], [5.434, 0.229, 7.714], [4.122, 8.143, 5.899], [0.348, 8.009, 9.889], [6.134, 4.733, 8.587], [9.126, 5.378, 7.1], [7.634, 10.082, 6.057], [3.843, 5.244, 7.093], [4.732, 3.324, 16.331], [5.963, 8.77, 23.079], [5.962, 11.494, 22.886], [0.406, 3.214, 19.594], [9.463, 8.77, 23.078], [7.715, 6.284, 24.84], [9.655, 2.493, 16.289], [4.103, 10.118, 20.61], [9.465, 11.493, 22.886], [0.712, 3.843, 24.89], [9.463, 4.991, 24.467], [9.419, 6.547, 20.562], [8.051, 8.27, 17.931], [4.212, 6.285, 24.841], [9.461, 3.52, 23.078], [4.28, 8.811, 18.803], [4.212, 9.093, 24.893], [7.712, 3.842, 24.896], [9.182, 10.328, 20.231], [0.686, 10.154, 20.648], [6.851, 9.471, 16.463], [9.464, 10.24, 24.469], [0.714, 9.092, 24.892], [0.714, 1.035, 24.843], [4.284, 5.192, 20.654], [2.555, 6.499, 20.672], [7.654, 6.866, 16.322], [5.558, 10.52, 18.647], [7.7, 7.168, 21.289], [2.818, 7.512, 19.066], [7.422, 10.208, 21.062], [0.712, 6.285, 24.841], [2.464, 4.99, 24.467], [5.832, 11.248, 20.624], [4.277, 7.589, 21.246], [5.573, 1.622, 16.443], [7.713, 1.033, 24.843], [6.1, 7.714, 19.037], [6.844, 4.756, 19.932], [9.465, 6.244, 22.883], [10.612, 11.118, 17.147], [2.464, 11.493, 22.886], [5.964, 6.244, 22.885], [5.964, 3.519, 23.08], [2.702, 10.208, 18.249], [5.964, 4.991, 24.468], [7.712, 7.655, 23.367], [2.281, 1.919, 19.156], [1.12, 2.361, 21.237], [0.706, 7.165, 21.189], [2.464, 3.519, 23.078], [7.404, 2.456, 21.294], [4.213, 3.843, 24.894], [4.213, 2.404, 23.369], [5.896, 6.501, 20.701], [7.714, 9.092, 24.895], [2.462, 6.244, 22.884], [2.463, 10.24, 24.468], [0.58, 3.446, 14.859], [4.274, 2.19, 21.144], [0.712, 7.654, 23.366], [5.964, 10.241, 24.469], [0.712, 2.404, 23.368], [2.463, 8.771, 23.076], [4.213, 1.034, 24.844], [9.288, 8.378, 19.585], [2.972, 1.924, 16.279], [3.53, 3.574, 19.897], [0.701, 5.633, 16.614], [7.712, 2.405, 23.369], [4.212, 7.655, 23.367], [2.309, 11.107, 20.859], [5.454, 8.816, 15.627], [4.23, 3.638, 18.151], [8.804, 3.672, 18.023], [3.114, 4.574, 15.553], [4.889, 10.002, 14.48], [5.802, 7.415, 14.481], [8.669, 0.717, 12.02], [7.86, 3.274, 19.764], [4.331, 8.367, 16.814], [10.457, 8.59, 14.065], [1.818, 4.71, 19.875], [9.456, 4.446, 20.379], [1.415, 4.973, 15.206], [6.354, 4.565, 17.051], [9.63, 8.777, 16.642], [5.664, 5.871, 13.519], [6.714, 2.127, 18.921], [6.775, 11.19, 17.432], [1.782, 10.049, 15.759], [5.557, 4.464, 14.567], [9.879, 0.817, 14.784], [8.116, 10.26, 18.446], [8.67, 6.247, 18.492], [7.986, 5.226, 16.979], [1.923, 1.082, 17.406], [8.765, 4.362, 15.611], [10.537, 9.82, 15.493], [7.045, 5.55, 12.243], [8.052, 1.541, 16.545], [0.773, 2.833, 17.581]]}, "run_times": ["melt and quench of 2 cells with the learned potential PET-MAD, 64 runs (174 atoms): 2,269 to 6,109 s each on 4 vCPUs (AMD EPYC, Intel Xeon).", "r²SCAN relaxation, 127 runs (174 atoms): 127 to 1,361 s each on 16 vCPUs (AMD EPYC, Intel Xeon).", "HSE06 single point, 4 runs (174 atoms): 421 to 807 s each on 16 vCPUs (AMD EPYC, Intel Xeon)."]}